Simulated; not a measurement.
{"formula": "YRu4Sn6", "space_group": "I-42m", "property": "phonon-limited electrical resistivity", "method": {"name": "Harmonic phonons and their coupling to the electrons by linear response in r²SCAN, without spin–orbit coupling, and then the Boltzmann equation, whose result our own script scales to the converged plasma energy", "program": "dft", "known_error": "In our tests it gave 0.35 to 1.6 times the measured resistivities of 37 compounds, and typically 0.85 times."}, "notes": ["The mesh of phonons stands for a supercell 14 Å wide. The electrons' smearing of 0.4 eV, with which the phonons were calculated, can hide a weak charge-density wave. For the sums over the Fermi surface, the phonons and their coupling were interpolated onto a much denser mesh.", "The resistivity that is given without an axis is the inverse of the conductivity's mean over directions, the mean free path is a mean too, and the plasma energy a root mean square.", "The mean free path isn't scaled to the converged plasma energy, and its convergence with the mesh for the Fermi surface wasn't checked. With an eighth of the points on the mesh for the Fermi surface, the resistivity comes out within 1%, and the wire's differs by under 1%. The full mesh's density of states is within 3% of the converged one. The phonons' own mesh wasn't refined.", "In our tests on 20 superconductors, λ in r²SCAN was typically 1.5 times the value inferred from experiment."], "caution": "Some of these results are doubtful; see the notes after them.", "values": {"resistivity_300K_microohm_cm": 270, "resistivity_by_axis_300K_microohm_cm": {"a": 280, "c": 250}, "resistivity_rise_300K_percent_per_K": 0.35, "resistivity_77K_microohm_cm": 50, "resistivity_of_8nm_wire_along_best_of_three_axes_300K_microohm_cm": 280, "current_weighted_mean_free_path_300K_nm": 1.6, "drude_lifetime_300K_fs": 7.6, "electronic_thermal_conductivity_by_wiedemann_franz_300K_W_per_m_K": 2.7, "plasma_energy_eV": 1.5, "plasma_energy_by_axis_eV": {"a": 1.5, "c": 1.6}, "root_mean_square_fermi_speed_1e6_m_per_s": 0.17, "states_of_both_spins_at_fermi_level_per_eV_per_atom": 0.65, "electron_phonon_coupling_lambda": 0.47, "transport_electron_phonon_coupling": 0.49, "phonon_energy_below_which_half_of_the_transport_coupling_lies_meV": 13, "phonon_energy_below_which_half_of_the_resistivity_at_77K_lies_meV": 10}, "structure": {"cell": {"a": 6.865, "c": 9.802}, "sites": [["Y", "2a", 0, 0, 0], ["Ru", "8i", 0.1743, 0.1743, 0.4227], ["Sn", "4c", 0, 0.5, 0], ["Sn", "8i", 0.1743, 0.1743, 0.7063]], "relaxed_in": "r²SCAN", "starting_structure": "a calculated one from the Materials Project"}, "ground_state": {"method": "r²SCAN", "program": "dft", "energy_above_hull_meV_per_atom": 0, "magnetic_order": "none"}, "notes_on_the_results": {"notes": ["In μΩ cm, the resistivity is 1207 times the transport coupling, λ_tr, over the square of the plasma energy in eV, times 0.97 for how fully 300 K excites the phonons, and times 1.11 for the rest: the current favours the states that scatter least, and the bands change within kT of the Fermi level. The rise with temperature and the value at 77 K are by Ziman's formula, which at 77 K lay 10 to 80% above the full Boltzmann equation in our tests.", "The mean free path is so short that a real crystal's resistivity would begin to saturate, below the value given. The wire is a square one along c, the best of three directions at right angles, whose walls scatter every electron diffusely. Wires in other directions may differ: in our two tests on cubic metals, they gave up to 7% more in NiAl, and about twice as much in ReO₃."]}, "run_times": {"this_property": ["r²SCAN single point, 2 runs (11 atoms): 11 s (75 k-points) and 37 s (7×7×7 k-mesh) on 4 vCPUs (Intel Xeon).", "r²SCAN relaxation (11 atoms, 200 k-points, 2 steps): 7 s on 16 vCPUs (AMD EPYC).", "r²SCAN DFPT electron–phonon coupling with its ground state, Boltzmann resistivity and Eliashberg equations (11 atoms, 4×4×4 k-mesh, 2×2×2 q-mesh, 12×12×12 fine k- and q-mesh): 18 min on 60 vCPUs (Intel Xeon).", "Together these used 18 vCPU-hours."]}}